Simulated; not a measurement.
{"formula": "PdIn5S8", "space_group": "F-43m", "property": "magnetic ground state among collinear orders", "method": {"name": "r²SCAN", "program": "dft", "known_error": "On metals with no moment on V to Ni or in an f shell in our tests, it told rightly whether a magnet has a net moment or is an antiferromagnet in 4 of 7, gave moments to 7 of 18 that have no magnetic order, and made weak magnets' moments several times too large. Its competing phases and elements may have used any of our builds. Put on one zero, their energies agreed within 0.13 meV per atom in nine of ten, but about one magnetic run in fifty ended in another state."}, "notes": ["The moments are spins alone, and a site's is that within a sphere whose radius is about 0.4 of its atom's shortest bond.", "A label such as S2 counts that element's sites, in the structure's order.", "r²SCAN can give a metal moments that are too large, or that the real one lacks, and can choose the wrong order."], "caution": "Some of these results are doubtful; see the notes after them.", "values": {"magnetic_order": "ferromagnetic", "kind_of_order_is_decided_in_this_method": true, "net_moment_μB_per_formula_unit": 1.0, "magnetisation_T": 0.037, "site_moments_μB": {"Pd": 0.5, "S2": 0.08}, "spin_polarisation_at_fermi_level_percent": -99, "list_of_orders": [{"order": "parallel spins", "energy_meV_per_magnetic_atom": 0}, {"order": "spins opposed in 1/4 of the Pd–Pd pairs at 7.64 Å", "energy_meV_per_magnetic_atom": 23}, {"order": "spins opposed in half of the Pd–Pd pairs at 7.64 Å (0.4 μB on Pd)", "energy_meV_per_magnetic_atom": 25}, {"order": "spins opposed in 2/3 of the Pd–Pd pairs at 7.64 Å (0.3 μB on Pd)", "energy_meV_per_magnetic_atom": 46}]}, "structure": {"cell": {"a": 10.802}, "sites": [["Pd", "4a", 0, 0, 0], ["In", "4c", 0.25, 0.25, 0.25], ["In", "16e", 0.6308, 0.6308, 0.6308], ["S", "16e", 0.3839, 0.3839, 0.3839], ["S", "16e", 0.8712, 0.8712, 0.8712]], "relaxed_in": "r²SCAN", "starting_structure": "a calculated one from the Alexandria database"}, "ground_state": {"method": "r²SCAN", "program": "dft", "energy_above_hull_meV_per_atom": 57}, "notes_on_the_results": {"notes": ["By their coarse meshes of k-points, the list's energies can be several meV off.", "The polarisation is averaged over about 0.1 eV, and is negative since it favours the minority spin.", "This is the lowest state found from nine collinear starts. The list's distances and energies, per Pd, are from rougher runs with fewer k-points, on the structure relaxed from parallel spins. With the two compared states relaxed and with the full k-points, the best other state (spins opposed in half of the pairs at 7.64 Å) lies 15.8 meV per Pd higher. The list leaves out the state without moments, which lies at +51."]}}